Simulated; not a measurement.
{"title": "Diffusion of Cd through Al₃Sc, by Al vacancies", "series": ["Cd in intermetallic compounds, on a host atom's site", "Guests in Al₃Sc, on the Al site"], "method": "Plane-wave PAW DFT in our DFT code, in a neutral periodic cell of the ideal crystal, of fixed size, at 0 K, with no zero-point energy or spin–orbit coupling. The learned potential PET-OMat-S 1.0 proposed starting structures, and gives none of the values. r²SCAN relaxed them with quicker settings: a 2×2×2 k-mesh, a smearing of 0.2 eV, coarser grids, larger cores for a host's late metals, and plane waves that fade out around 390 eV. r²SCAN's energies are single points at those structures, on a 6×6×6 mesh (interpolated from a coarser one) with that cutoff at 390 eV and a search for lower electronic and magnetic states, and are extrapolated from a smearing of 0.1 eV to none. PBEsol, RPBE and optB86b-vdW gave single points on the coarse mesh, with spin only where r²SCAN has moments and with those structures stretched to each one's own lattice, and take r²SCAN's correction for the mesh.", "search": "The potential found 9 forms and tried 29 paths between them. r²SCAN then made 9 relaxations, screened the saddles that could matter by single points, and made 7 climbing-image elastic bands, from bent starts. No saddle's vibrations were calculated. The search allows one vacancy, within 5.3 Å of the guest, and at most one host atom on a wrong site, so it leaves out clusters of vacancies. This is diffusion through the perfect lattice, while in a real film grain boundaries are often much faster.", "definitions": "The migration barrier is the highest saddle of the lowest path found on which the guest can travel without end, over the defect's lowest form. The pair has to travel as a whole, so the vacancy must also get round the guest, or leave it and come back. A binding energy is positive where the two attract. The activation energies are the highest saddle over the lone guest on its site, with and without the cost of making the vacancy, and hold at low temperature while few guests are paired. But where a vacancy costs less than the binding energy, most guests on these sites are paired in equilibrium, so the one with equilibrium vacancies counts from the pair, and equals the migration barrier. Clusters aren't allowed for. A guest that prefers another sort of site has to pay that difference too. A removed host atom goes to a reservoir at either of two limits. Each is where the host meets that pure element (face-centred cubic Al; hexagonal close-packed Sc) or, if that comes first, where the other element's vacancies cost nothing. Each method has its own limits, which are named as in r²SCAN. These are outer bounds, which ignore antisites, the host's other compounds and any that the guest would form. A relaxation volume is by how much the defect would swell a free crystal, and directions are on the conventional cell's three axes.", "known_errors": "Against measurements, the main method's activation energies with equilibrium vacancies, taken at a pure element's chemical potential or midway between the two and not at these records' narrower limits, were 51% off on average (2.25 eV, and at worst 101% too high, for Mo in MoSi₂) for 10 cases in TiC, ZrC, NbC, NiAl, MoSi₂, TiSi₂, CoSi₂ and TiN, and 9 were too high. That misses our mark for the values. The other functionals erred alike. The cell's size and the search's limits explain a part. The rest, which wasn't tested, is probably that real samples are off stoichiometry, and diffuse by clusters of defects or along boundaries. So diffusion in a real film may be many decades faster. The barrier wasn't checked apart from the other terms. In tests, a final mesh 1.6 times as dense moved 9 barriers by 0.01 eV on average (0.4% of their size, and 0.03 eV at most), and 21 vacancies' formation energies by 0.03 eV on average (1.4% of their size, and 0.13 eV at most). Cells of twice the size moved 14 barriers by 0.09 eV on average (3.0% of their size, and 0.39 eV at most), and 12 vacancies' formation energies by 0.07 eV on average (2.3% of their size, and 0.29 eV at most). VASP in our DFT code's place moved 7 barriers by 0.01 eV on average (0.3% of their size, and 0.02 eV at most), and 4 vacancies' formation energies by 0.01 eV on average (0.3% of their size, and 0.02 eV at most). The search can miss a lower path or form. Of 53 routes that a test searched again, twice as hard and with other potentials, 4 ended with a saddle or a resting form over 0.1 eV lower, and 2 with one that much higher, by up to 23% of the barrier. Binding energies are less sure in proportion. The denser mesh moved 7 of them by 0.03 eV on average (9% of their size, and 0.06 eV at most), and the larger cells moved 10 by 0.04 eV (10%, and 0.14 eV at most).", "host": {"name": "Al₃Sc", "structure": "Cu₃Au type", "space_group": "Pm-3m (221)", "r²SCAN lattice constants, Å": [4.087, 4.087, 4.087], "r²SCAN bulk modulus, GPa": 94, "supercell": "108 sites, at least 12.26 Å from their images", "formation energy, eV per atom": {"r²SCAN": -0.49, "PBEsol": -0.47, "RPBE": -0.44, "optB86b-vdW": -0.48}, "r²SCAN mean Bader charges, e": {"Al": -0.42, "Sc": 1.25}, "r²SCAN chemical potentials, in eV from the pure elements'": {"Al-rich": {"Al": 0.0, "Sc": -1.97}, "Sc-rich": {"Al": -0.66, "Sc": 0.0}}}, "values": {"migration barrier, eV": {"r²SCAN": 1.08, "PBEsol": 1.0, "RPBE": 0.94, "optB86b-vdW": 0.94}, "vacancy's formation energy, eV": {"against pure Al": {"r²SCAN": 1.51, "PBEsol": 1.57, "RPBE": 1.35, "optB86b-vdW": 1.45}, "Al-rich": {"r²SCAN": 1.51, "PBEsol": 1.57, "RPBE": 1.35, "optB86b-vdW": 1.45}, "Sc-rich": {"r²SCAN": 0.86, "PBEsol": 0.94, "RPBE": 0.76, "optB86b-vdW": 0.81}}, "activation energy with equilibrium vacancies, eV": {"Al-rich": {"r²SCAN": 2.56, "PBEsol": 2.56, "RPBE": 2.25, "optB86b-vdW": 2.38}, "Sc-rich": {"r²SCAN": 1.91, "PBEsol": 1.93, "RPBE": 1.67, "optB86b-vdW": 1.74}}, "binding energy of the lowest pair, eV": {"r²SCAN": 0.03, "PBEsol": 0.01, "RPBE": 0.03, "optB86b-vdW": 0.01}, "activation energy at a fixed concentration of vacancies, eV": {"r²SCAN": 1.05, "PBEsol": 0.99, "RPBE": 0.91, "optB86b-vdW": 0.93}, "r²SCAN binding energy of a pair 5.01 Å apart, eV": -0.04, "the path's highest hop that moves the guest": {"in which": "the guest moves 2.71 Å", "its top over the lowest pair, eV": {"r²SCAN": 0.85, "PBEsol": 0.84, "RPBE": 0.71, "optB86b-vdW": 0.78}}, "directions": "That barrier is for travel in all three dimensions.", "agreement": "r²SCAN, PBEsol, RPBE and optB86b-vdW put the migration barrier from 0.94 to 1.08 eV, a spread of 13% of r²SCAN's value."}, "rates": {"about": "Each is log₁₀ of a rate in s⁻¹, as ν exp(−E/kT) with that functional's energy. ν is 4.9 THz, the frequency in a sine-shaped well of the limiting hop's r²SCAN height, length and mass. That leaves out the entropy and the number of equivalent hops, which can add two or more decades, and an error of 0.1 eV is 0.75 decades at 400 °C.", "one pair's passages over the highest saddle": {"100 °C": {"r²SCAN": -1.9, "PBEsol": -0.8, "RPBE": 0.0, "optB86b-vdW": 0.0}, "400 °C": {"r²SCAN": 4.6, "PBEsol": 5.2, "RPBE": 5.7, "optB86b-vdW": 5.7}, "800 °C": {"r²SCAN": 7.6, "PBEsol": 8.0, "RPBE": 8.3, "optB86b-vdW": 8.3}}}, "the lowest form, in r²SCAN": {"form": "The guest is on a site of Al, 0.09 Å from its centre. Empty site: Al (2.8 Å from the guest).", "guest's nearest atoms' distances, Å": {"Al": [2.85, 2.85, 2.9, 2.91, 2.95, 2.95, 2.98], "Sc": [2.92, 2.92, 2.97, 2.97]}, "guest's Bader charge, e": -0.89, "guest's Bader volume, Å³": 24.4, "guest's moment, μB": 0.0, "relaxation volume, Å³": 4.6, "atoms around the guest (x y z from it, Å)": "Al 2.05 0.04 1.99; Al -2.05 0.04 1.99; Al 0.00 -2.02 -2.08; Al 0.00 2.13 1.98; Sc -2.10 -2.03 -0.09; Sc 2.10 -2.03 -0.09; Al -2.06 0.05 -2.11; Al 2.06 0.05 -2.11; Sc 2.07 2.13 -0.07; Sc -2.07 2.13 -0.07; Al 0.00 2.11 -2.11"}, "the highest saddle, in r²SCAN": {"on a hop in which": "an atom of Al moves 2.82 Å", "that atom's nearest atoms' distances, Å": {"Al": [2.55, 2.55, 3.01], "Sc": [2.76, 2.76], "Cd": [2.94]}, "guest's nearest atoms' distances, Å": {"Al": [2.88, 2.89, 2.92, 2.92, 2.93, 2.94, 3.02, 3.02], "Sc": [2.92, 2.92, 2.96, 2.97]}, "guest's Bader charge, e": -0.94, "guest's Bader volume, Å³": 23.6, "guest's moment, μB": 0.0, "relaxation volume, Å³": 8.2, "atoms around the guest (x y z from it, Å)": "Al 0.00 2.05 2.03; Al 0.00 -2.06 -2.03; Al 2.06 0.01 -2.06; Al -2.06 0.01 -2.06; Sc 2.08 -2.05 0.00; Sc -2.08 -2.05 0.00; Al 0.00 2.08 -2.06; Al 0.00 -0.86 2.81; Sc -2.09 2.10 -0.03; Sc 2.09 2.10 -0.03; Al 2.25 0.04 2.01; Al -2.26 0.04 2.01"}, "path": {"about": "Energies here are r²SCAN's with the quicker settings, over form A, which is the lowest with the final ones. These hops can be repeated without end, and each round advances the guest by 2.89 Å along [0 1 -1] on average.", "forms": {"A": {"energy, eV": 0.0, "form": "The guest is on a site of Al, 0.09 Å from its centre. Empty site: Al (2.8 Å from the guest)."}, "B": {"energy, eV": 0.09, "form": "The guest is on a site of Al, 0.03 Å from its centre. Empty site: Al (4.1 Å from the guest)."}, "C": {"energy, eV": 0.12, "form": "The guest is on a site of Al, 0.03 Å from its centre. Empty site: Al (4.1 Å from the guest)."}}, "hops": [{"from": "A", "to": "B", "in which": "an atom of Al moves 2.82 Å", "top, eV": 1.06}, {"from": "B", "to": "A", "in which": "an atom of Al moves 2.82 Å", "top, eV": 1.06}, {"from": "A", "to": "C", "in which": "an atom of Al moves 2.8 Å", "top, eV": 1.04}, {"from": "C", "to": "A", "in which": "an atom of Al moves 2.8 Å", "top, eV": 1.04}, {"from": "A", "to": "A", "in which": "the guest moves 2.71 Å", "top, eV": 0.86}]}, "run_times": ["r²SCAN relaxation of the perfect supercell, in our DFT code (108 atoms): 33 s on 16 vCPUs (AMD EPYC).", "r²SCAN single points at the full cutoff, on the fine mesh with a search for lower electronic states, and on the coarse mesh, in our DFT code, 2 runs (107 to 108 atoms): 407 to 453 s each on 16 vCPUs (AMD EPYC).", "single points in PBEsol, RPBE, optB86b-vdW, in our DFT code, 2 runs (107 to 108 atoms): 71 to 81 s each on 8 vCPUs (AMD EPYC).", "relaxations of a reference crystal or molecule in each functional, in our DFT code, 8 runs (1 to 4 atoms): 5 to 22 s each on 8 vCPUs (AMD EPYC, AMD EPYC 9755, Intel Xeon, Intel Xeon 6975P-C).", "a search for forms and paths with the learned potential PET-OMat-S 1.0, which only proposes structures (107 atoms): 129 s on 8 vCPUs (Intel Xeon).", "a stretch of the search for the lowest path, which is many r²SCAN relaxations and elastic bands, in our DFT code (107 atoms): 82 s on one H100.", "r²SCAN single points at the full cutoff, on the fine mesh with a search for lower electronic states, and on the coarse mesh, in our DFT code, 8 runs (107 to 108 atoms): 23 to 36 s each on one H100.", "single points in PBEsol, RPBE, optB86b-vdW, in our DFT code, 2 runs (107 to 108 atoms): 9 to 28 s each on one H100.", "a search for single sites' forms with the learned potential PET-OMat-S 1.0, which only proposes structures, 2 runs (107 to 108 atoms): 28 to 114 s each on 4 vCPUs (Intel Xeon).", "r²SCAN relaxations of one site, in our DFT code, 2 runs (107 to 108 atoms): 57 to 89 s each on 8 vCPUs (AMD EPYC, AMD EPYC 9755)."]}